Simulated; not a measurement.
{"material": "amorphous Hf₄₇Zr₂₇Mg₁₆La₁₀ oxide", "family": "amorphous high-κ oxides", "design": {"base": "Hf", "second": "La", "second_percent": 10, "third": "Mg", "third_percent": 16, "fourth": "Zr", "fourth_percent": 27, "nitrogen": 0}, "nominal_atomic_percent": {"Hf": 16.85, "La": 3.58, "Mg": 5.73, "O": 64.16, "Zr": 9.68}, "method": "One cell of this glass, which learned potentials quenched from the melt and DFT then relaxed. One cell's values scatter about the glass's. Springs kept the hot anions from pairing. So fast a quench leaves more disorder than a real glass has, and the composition may really crystallise or unmix. VASP then calculated the cells in r²SCAN+rVV10 at one k-point, without spin. A cell counts as relaxed if no force is over 0.15 eV/Å. A learned potential proposes how the ions follow a strain or a field, and directions in which it slides are pinned. That can leave one cell's modulus a fifth too high. The moduli are Voigt's averages, an upper bound. Neighbours are counted within 1.32 times the cation's usual distance to its three nearest anions, and their means are over the cations. The mean bond length averages each kind of bond's median. The formation energy is from the elements' crystals and molecules, whose runs had their own cutoff and k-meshes, with no correction. The electrons' responses are plain r²SCAN's. The spectrum is of independent electrons on a finer mesh, with the empty bands raised by HSE06's shift. Tauc's line is fitted where α is 30,000 to 200,000 per cm, and no gap is given where it ends well below the cells' lowest transitions. The index is at 633 nm, from ε∞ in a finite field, with that spectrum's dispersion.", "check_against_measurements": {"summary": "Against measurements on dense films and bulk glasses of oxides and oxynitrides, this method's mean error, and its root-mean-square error in a change, were: density 1% low and 5% (45 cases); Young's modulus 18% low and 21% (29 cases); index 1% high and 3% (34 cases); dielectric constant κ 3% low and 37% (76 cases); Tauc gap 13% low and 23% (31 cases, and 1 with no value). Over amorphous materials of all sorts, they were 1% high and 2% for 50 bond lengths, and 1% high and 13% for 53 coordination numbers. No formation energy or thermal conductivity was compared.", "properties": {"density": {"bar": "met", "least_change_taken_as_resolved": "12%"}, "Young's modulus": {"bar": "missed, with an error in a change of 21% (23% among films), against a bar of 11% and 64% for predicting no change", "least_change_taken_as_resolved": "26%"}, "refractive index": {"bar": "missed, with an error in a change of 4.1% among films, against a bar of 3.5% and 19% for predicting no change", "least_change_taken_as_resolved": "7%"}, "dielectric constant κ": {"bar": "missed, with an error in a change of 37% (45% among films), against a bar of 15% and 90% for predicting no change", "least_change_taken_as_resolved": "57%"}, "Tauc gap": {"bar": "missed, with an error in a change of 23%, against a bar of 9% and 39% for predicting no change", "least_change_taken_as_resolved": "26%"}, "mean bond length": {"bar": "missed, with an error in a change of 2.7% among films, against a bar of 2% and 22% for predicting no change", "least_change_taken_as_resolved": "4%"}, "mean coordination number": {"bar": "missed, with an error in a change of 13% (15% among films), against a bar of 10% and 69% for predicting no change", "least_change_taken_as_resolved": "17%"}}}, "atoms_in_the_cell": {"Hf": 17, "La": 4, "Mg": 6, "O": 66, "Zr": 10}, "density_g_per_cm3": 7.181, "youngs_modulus_gpa": 117.683, "mean_coordination": 6.27, "mean_bond_length_angstrom": 2.147, "formation_energy_ev_per_atom": -3.625, "bulk_modulus_gpa": 98.97, "shear_modulus_gpa": 45.199, "failures": [], "structure_from_the_learned_potential": {"cubic_cell_side_angstrom": 11.001, "positions_angstrom": {"Hf": [[6.27, 3.102, 5.256], [2.62, 5.896, 7.904], [4.282, 8.012, 9.151], [7.771, 9.15, 2.5], [10.997, 1.205, 9.558], [9.862, 5.802, 9.104], [10.542, 7.273, 2.649], [5.181, 2.576, 10.351], [5.357, 0.028, 8.303], [6.11, 1.044, 2.229], [1.51, 4.324, 0.333], [3.73, 0.496, 5.005], [10.104, 9.284, 10.987], [8.22, 3.053, 8.015], [10.964, 5.281, 6.185], [9.548, 4.316, 3.783], [8.524, 7.409, 5.711]], "La": [[2.14, 8.341, 5.521], [7.999, 4.37, 0.828], [2.594, 1.53, 1.55], [2.525, 4.913, 3.731]], "Mg": [[1.216, 9.867, 2.796], [2.277, 7.726, 0.713], [6.026, 9.099, 5.842], [7.937, 0.69, 10.297], [2.197, 10.11, 8.287], [4.669, 10.073, 0.283]], "O": [[5.737, 8.907, 7.952], [0.727, 0.606, 2.231], [2.208, 1.952, 5.476], [2.578, 5.832, 1.374], [4.653, 1.03, 0.612], [10.873, 3.503, 5.173], [0.631, 5.822, 8.156], [0.493, 10.136, 9.436], [9.354, 2.853, 2.342], [6.041, 7.087, 9.931], [3.739, 9.905, 9.558], [7.939, 6.909, 7.93], [6.641, 1.759, 8.981], [8.042, 2.265, 6.191], [6.352, 10.275, 10.03], [6.336, 0.004, 6.564], [1.888, 10.654, 4.535], [0.34, 7.834, 0.76], [4.677, 2.117, 6.076], [0.16, 5.723, 3.939], [4.079, 1.561, 9.01], [6.54, 7.131, 5.381], [9.963, 9.444, 2.148], [9.351, 5.63, 2.177], [4.276, 7.889, 0.545], [6.842, 1.566, 4.05], [1.211, 8.058, 3.443], [9.077, 5.512, 5.457], [6.775, 2.347, 0.722], [6.606, 4.104, 7.103], [10.699, 5.009, 10.709], [9.242, 2.092, 9.451], [2.888, 3.987, 8.174], [8.084, 4.728, 9.468], [1.39, 3.572, 2.101], [2.664, 8.105, 7.846], [9.815, 0.382, 7.011], [4.846, 4.411, 4.491], [1.184, 1.377, 7.844], [4.616, 6.385, 7.71], [4.358, 9.492, 4.661], [2.01, 5.84, 5.92], [5.556, 4.543, 9.944], [4.281, 1.303, 3.253], [0.87, 9.934, 6.723], [8.851, 10.131, 9.26], [7.357, 9.857, 4.331], [9.987, 0.374, 0.225], [9.809, 7.868, 9.349], [8.416, 9.255, 6.648], [3.579, 3.663, 0.27], [9.922, 0.571, 4.39], [4.02, 6.828, 3.63], [3.567, 10.941, 7.045], [6.328, 7.707, 2.671], [8.196, 8.553, 0.377], [7.42, 4.365, 3.923], [1.175, 2.375, 10.601], [7.935, 0.155, 1.838], [5.872, 5.259, 1.71], [8.932, 7.799, 3.766], [2.985, 6.426, 9.888], [10.496, 7.543, 6.471], [2.911, 9.638, 1.748], [9.785, 4.304, 7.639], [5.749, 10.043, 1.989]], "Zr": [[4.446, 8.609, 2.753], [7.489, 8.582, 9.383], [4.513, 5.719, 0.35], [6.375, 5.665, 8.325], [9.803, 0.905, 2.309], [8.15, 0.256, 5.627], [3.026, 2.227, 7.396], [0.499, 0.793, 5.77], [10.184, 9.346, 7.706], [5.997, 5.933, 3.756]]}}, "structure_relaxed_by_dft": {"cubic_cell_side_angstrom": 10.967, "positions_angstrom": {"Hf": [[6.252, 3.078, 5.243], [2.611, 5.887, 7.883], [4.268, 8.003, 9.124], [7.74, 9.097, 2.481], [10.952, 1.21, 9.54], [9.826, 5.796, 9.058], [10.516, 7.236, 2.638], [5.159, 2.57, 10.322], [5.334, 0.038, 8.269], [6.1, 1.041, 2.219], [1.5, 4.311, 0.333], [3.735, 0.509, 5.013], [10.072, 9.256, 10.95], [8.199, 3.038, 7.985], [10.936, 5.259, 6.16], [9.512, 4.279, 3.779], [8.497, 7.379, 5.698]], "La": [[2.154, 8.348, 5.51], [8.04, 4.315, 0.788], [2.59, 1.535, 1.588], [2.53, 4.908, 3.723]], "Mg": [[1.218, 9.831, 2.791], [2.273, 7.689, 0.682], [6.009, 9.058, 5.815], [7.902, 0.693, 10.277], [2.176, 10.08, 8.264], [4.634, 10.046, 0.288]], "O": [[5.722, 8.887, 7.918], [0.717, 0.582, 2.179], [2.224, 1.977, 5.47], [2.57, 5.816, 1.367], [4.64, 1.028, 0.621], [10.844, 3.443, 5.163], [0.631, 5.803, 8.134], [0.487, 10.114, 9.407], [9.314, 2.828, 2.331], [6.012, 7.054, 9.896], [3.716, 9.89, 9.524], [7.933, 6.877, 7.894], [6.618, 1.737, 8.937], [8.029, 2.267, 6.153], [6.318, 10.234, 10.009], [6.283, 0.008, 6.509], [1.889, 10.667, 4.506], [0.348, 7.811, 0.756], [4.672, 2.118, 6.104], [0.154, 5.689, 3.953], [4.061, 1.555, 8.997], [6.518, 7.094, 5.367], [9.926, 9.403, 2.142], [9.331, 5.593, 2.182], [4.275, 7.878, 0.544], [6.842, 1.527, 4.047], [1.217, 8.016, 3.441], [9.044, 5.48, 5.442], [6.771, 2.33, 0.705], [6.582, 4.081, 7.072], [10.636, 4.991, 10.675], [9.205, 2.117, 9.46], [2.884, 3.985, 8.216], [8.059, 4.711, 9.407], [1.365, 3.565, 2.105], [2.635, 8.088, 7.831], [9.77, 0.409, 7.007], [4.823, 4.367, 4.451], [1.156, 1.407, 7.823], [4.598, 6.384, 7.678], [4.34, 9.467, 4.654], [2.02, 5.829, 5.905], [5.545, 4.52, 9.893], [4.289, 1.339, 3.266], [0.861, 9.937, 6.689], [8.814, 10.116, 9.235], [7.332, 9.806, 4.312], [9.943, 0.365, 0.224], [9.789, 7.858, 9.314], [8.371, 9.228, 6.631], [3.576, 3.658, 0.276], [9.89, 0.546, 4.37], [4.009, 6.806, 3.632], [3.54, 10.914, 7.031], [6.301, 7.667, 2.649], [8.171, 8.51, 0.376], [7.394, 4.331, 3.925], [1.183, 2.366, 10.576], [7.905, 0.133, 1.807], [5.886, 5.224, 1.691], [8.901, 7.755, 3.744], [2.982, 6.429, 9.863], [10.464, 7.516, 6.455], [2.905, 9.625, 1.735], [9.773, 4.272, 7.608], [5.725, 10.014, 1.998]], "Zr": [[4.422, 8.583, 2.738], [7.464, 8.566, 9.344], [4.527, 5.7, 0.341], [6.354, 5.646, 8.285], [9.761, 0.879, 2.306], [8.113, 0.256, 5.599], [3.004, 2.239, 7.399], [0.485, 0.859, 5.74], [10.152, 9.337, 7.672], [5.98, 5.897, 3.732]]}}, "run_times": ["melt and quench on the learned potential PET-MAD-S 1.6 (with VASP's single points, to correct its pressure), 6 runs (98 to 103 atoms): 6,866 to 9,619 s each on 4 vCPUs (AMD EPYC).", "r²SCAN+rVV10 relaxation in VASP, 6 runs (98 to 103 atoms): 405 to 6,585 s each on 16 vCPUs (AMD EPYC, Intel Xeon).", "r²SCAN response to a field in VASP, 4 runs (98 to 103 atoms): 1,677 to 3,798 s each on 16 vCPUs (AMD EPYC, Intel Xeon).", "r²SCAN+rVV10 force constants in VASP, 4 runs (98 to 103 atoms): 494 to 1,616 s each on 16 vCPUs (AMD EPYC, Intel Xeon).", "r²SCAN+rVV10 elastic constants in VASP, 6 runs (98 to 103 atoms): 1,214 to 2,969 s each on 16 vCPUs (AMD EPYC, Intel Xeon).", "HSE06 levels in VASP, 4 runs (98 to 103 atoms): 330 to 475 s each on 16 vCPUs (AMD EPYC, Intel Xeon).", "r²SCAN optical spectrum in VASP, 4 runs (98 to 103 atoms): 862 to 1,128 s each on 16 vCPUs (AMD EPYC, Intel Xeon).", "r²SCAN response to a field in VASP (again, by damped steps, as the Born charges had missed their sum rule) (98 atoms): 1,475 s on 16 vCPUs (Intel Xeon)."]}